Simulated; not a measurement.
{"property": "core-level binding energies and their shifts (XPS)", "surface": "bare cubic TaN(100), distorted", "species": "SiH4 (silane), adsorbed whole. Its Si is bonded to 1 N of the surface; 2 of its H are each bonded to 1 Ta of the surface.", "series": ["Core levels after adsorption of the hydrides of Si, P, S and Cl on bare cubic TaN(100), distorted, changing the element", "Core levels after adsorption of the chlorosilanes on bare cubic TaN(100), distorted, changing the number of Cl", "Core levels after adsorption of the dimethylaminosilanes on bare cubic TaN(100), distorted, changing the number of amino groups", "Core levels after adsorption of SiHx on bare cubic TaN(100), distorted, changing the number of H", "Core levels after adsorption of the compounds SiX4 on bare cubic TaN(100), distorted, changing the ligands", "Core levels after adsorption of SiH4 on the bare (100) faces of cubic nitrides and carbides, changing the compound"], "slab": "The slab was cut from the bulk crystal, with 3 atomic layers. The lowest is held at the bulk's places. The best arrangements from annealing with the learned potential PET-MAD-S were at most 0.01 eV lower in DFT. Here its cell has 48 Ta, 48 N, Si and 4 H in all, on 1.54 nm², which makes 0.65 of the added species per nm². Real cubic TaN has vacancies. This perfect, thin slab distorts, which lifts one top N in four and lowers the energy by about 0.17 eV for each top Ta. That pattern is this cell's, not a measured one, and an adsorbate can change it. The clean face is metastable, as a rearranged form of a slab of 64 atoms lies about 0.9 eV lower in r²SCAN+rVV10.", "definition": "A binding energy is the energy that takes one electron out of that atom's core shell, with the other electrons relaxed and the nuclei held, as in the main line of an X-ray photoelectron spectrum (XPS). It counts from the Fermi level. For a shift from a gas, the clean face's work function is added. A shift is this line less the other, so that a positive one is a higher binding energy. Its initial-state part is the change in the depth of the shell's Kohn–Sham level without a hole, and its final-state part is the rest, which is negative where the hole is better screened. Satellites, multiplets and vibrations are left out.", "method": "Plane-wave PAW DFT in VASP 6.6.1, in r²SCAN, RPBE and PBEsol, all on that one structure, with a cutoff of 450 eV, real-space projectors, Gaussian smearing of 0.15 eV, a Γ-centred 3×3 mesh, and the Coulomb kernel cut off across the vacuum. The PAW files are Ta_pv, N_GW, Si_GW and H. Each energy is the difference of two self-consistent total energies, with and without the hole (ΔSCF). The hole is spherical and has no spin, and the rest of the core is frozen. The runs have no spin. The electron goes to the Fermi level. Our own classical correction, for a charge and its mirror image with the calculated dipole, takes out the repulsion of the hole's periodic images. Charges are Bader's, from critic2, and count the hole's own. They're only a rough guide to a shift, since a hole makes its atom's basin swell, and the border between two atoms of one element moves easily. So a species' gain of Bader electrons overstates what the hole draws from the slab, most of all where its atom is bonded to the surface. A bond here is a distance within about 0.4 Å of the sum of two covalent radii.", "scale": "The calculation gives only differences, so each functional is made to match one measured line of each element, which no shift depends on: Si 2p3/2 at 107.1 eV in SiH4 gas (our estimate from the 107.3 eV that Ozaki et al., 2016 give for Si 2p, which we take for the doublet's centre); N 1s at 405.52 eV in NH3 gas (as given by Jana and Herbert, 2023); Ta 4f7/2 at 21.6 eV from the Fermi level in tantalum (as given by the X-Ray Data Booklet).", "known_errors": "Our lab check was on faces of metals, clean and with atoms or small molecules. r²SCAN missed 19 measured shifts of the substrate's own top atoms by 0.07 eV on average, or 20% of their mean size (RPBE by 0.06 eV and PBEsol by 0.06 eV), and by 0.1 at most, and had the right sign in 15 of the 15 of 0.2 eV or more. It missed 34 binding energies by 0.20 eV on average, or 0.05% (RPBE by 0.26 eV and PBEsol by 0.27 eV), and by 0.7 at most. In a change of those from one species or surface to another it missed by 0.29 eV, or 23% of the changes' mean size. That met our own marks. It had no case like this one, with such a species on this sort of substrate, so these values' errors may be larger. The scale of Ta is set in a metallic crystal, and carries over to other materials less well. On such scales r²SCAN's binding energies of gases were off from measurements by -0.1 to +0.1 eV for Sn, -1.2 to -0.3 eV for Ti, -1.1 to -0.3 eV for Cr, +0.3 to +0.4 eV for Fe and +0.2 to +0.9 eV for Co (at most 0.3%), and no other element was tested. A distance between such a line and another element's has that error too, and shifts between like compounds should be surer. On the molecules by which we chose the PAW files, r²SCAN's shifts differed on average from those of all-electron PySCF, whose whole core relaxes, by 0.18 eV for Si (7%; 6 molecules; 0.11 eV in the final-state part alone), 0.04 eV for N (1%; 8 molecules; 0.02 eV in the final-state part alone) and 0.19 eV for Ta (6%; 3 molecules; 0.07 eV in the final-state part alone). In tests on Al, Cu or Ru, a line moved by 0.02 eV on average and 0.07 at most with the holes twice as far apart, at the same coverage (6 holes, in PBEsol); by 0.01 eV on average and 0.02 at most with a finer k-mesh (6 holes, in PBEsol); by 0.04 eV on average and 0.14 at most with a cutoff of 600 eV and exact projectors (6 holes, in r²SCAN). At the top of a tall species the holes' distance moved one by 0.11 eV. No thicker slab of a metal was tested. No shift of a surface species from a free molecule was checked against measurements, and such a one also has the error of the face's vacuum level. The lines are for this coverage, and include the field of the species in the other cells. In three PBEsol tests outside metals, a quarter of the coverage moved a line by 0.14 to 0.37 eV, or 14 to 27% of the species' change to the vacuum level. A line also depends on its structure: bonds 0.02 Å shorter moved one molecule's Hf 4f by 0.22 eV.", "substrate": {"about": "Its own lines are of a hole in a supercell of 128 atoms of the bulk crystal, at the slab's calculated lattice. The scales' crystals have lattices of their own, so even a pure metal's line can differ a little from the one that sets its scale.", "doubt": "Ta's levels in the clean slab's middle lie 0.8 eV higher than the bulk's, from the Fermi level in r²SCAN. So the slab is probably too thin, or too distorted, and its lines and shifts may be off by as much.", "binding_energy_eV": {"Ta 4f7/2": {"r²SCAN": 24.02, "RPBE": 23.92, "PBEsol": 23.89}, "N 1s": {"r²SCAN": 398.42, "RPBE": 398.45, "PBEsol": 398.64}}, "clean_face's_work_function_eV": {"r²SCAN": 3.28, "RPBE": 3.18, "PBEsol": 3.49}, "work_function_with_the_species_in_r²SCAN_eV": 3.33}, "lines": [{"line": "Si 2p3/2", "atom": "Si1", "which_is": "Si in SiH4, bonded to 4 H, and to N of the surface", "atoms_like_it_with_itself": 1, "bond_lengths_ang": {"H": [1.5, 1.53, 1.69, 1.7], "surface N": [1.74]}, "height_over_the_clean_face's_outermost_heavy_atom_ang": 1.2, "binding_energy_eV": {"r²SCAN": 101.56, "RPBE": 101.45, "PBEsol": 101.38}, "shifts": [{"from": "free SiH4's Si bonded to 4 H", "eV": {"r²SCAN": -2.26, "RPBE": -2.47, "PBEsol": -2.23}, "initial-state_part_in_r²SCAN_eV": 1.16, "final-state_part_in_r²SCAN_eV": -3.42}], "in_r²SCAN": {"bader_charge_without_and_with_the_hole_e": [2.67, 1.73], "species'_gain_of_bader_electrons_with_the_hole": 0.86, "correction_for_the_hole's_images_already_included_eV": 0.0}}, {"line": "N 1s", "atom": "N2", "which_is": "surface N bonded to 5 Ta, and to Si of the species", "atoms_like_it_with_itself": 1, "bond_lengths_ang": {"Ta": [2.25, 2.34, 2.37, 2.45, 2.48], "species Si": [1.74]}, "height_over_the_clean_face's_outermost_heavy_atom_ang": -0.6, "binding_energy_eV": {"r²SCAN": 397.95, "RPBE": 397.96, "PBEsol": 398.15}, "shifts": [{"from": "the substrate's own line", "eV": {"r²SCAN": -0.48, "RPBE": -0.49, "PBEsol": -0.49}, "initial-state_part_in_r²SCAN_eV": -0.74, "final-state_part_in_r²SCAN_eV": 0.26}], "in_r²SCAN": {"bader_charge_without_and_with_the_hole_e": [-2.02, -1.61], "correction_for_the_hole's_images_already_included_eV": 0.0}}, {"line": "Ta 4f7/2", "atom": "Ta3", "which_is": "surface Ta bonded to H and 5 N", "atoms_like_it_with_itself": 2, "bond_lengths_ang": {"H": [1.99], "N": [2.15, 2.17, 2.22, 2.24, 2.37]}, "height_over_the_clean_face's_outermost_heavy_atom_ang": -0.6, "binding_energy_eV": {"r²SCAN": 23.8, "RPBE": 23.66, "PBEsol": 23.62}, "shifts": [{"from": "the substrate's own line", "eV": {"r²SCAN": -0.22, "RPBE": -0.26, "PBEsol": -0.28}, "initial-state_part_in_r²SCAN_eV": -0.34, "final-state_part_in_r²SCAN_eV": 0.12}], "in_r²SCAN": {"bader_charge_without_and_with_the_hole_e": [1.81, 1.3], "correction_for_the_hole's_images_already_included_eV": 0.0}}], "agreement_of_the_functionals": {"shifts_whose_sign_they_agree_on": 3, "shifts_whose_sign_they_disagree_on": 0, "their_mean_span": "0.10 eV, or 10% of the shifts' mean size"}, "clean_face's_top_atoms'_binding_energies_in_r²SCAN_eV": ["N bonded to 5 Ta, 0.0 Å deep: 397.65", "Ta bonded to 5 N, 0.7 Å deep: 23.85", "N bonded to 5 Ta, 0.6 Å deep: 397.33"], "structure": {"about": "In Å, with z along the outward normal. The atoms with lines are numbered, and the rest of the species and the slab's nearest atoms follow.", "cell_ang": [[12.409, 0.0, 0.0], [0.0, 12.409, 0.0], [0.0, 0.0, 17.0]], "atoms": ["Si1 0.00 0.00 0.00", "N2 0.10 0.09 -1.73", "Ta3 1.76 -1.59 -1.81", "H 0.85 0.85 0.88", "H -1.06 -1.04 0.38", "H 1.18 -1.21 0.05", "H -1.19 1.21 0.04", "Ta -1.61 1.69 -1.82", "N 3.26 -3.05 -1.32", "N 1.59 -1.27 -3.95", "N 3.16 0.12 -1.56", "N 0.07 -3.05 -1.71", "Ta -0.10 0.13 -3.97", "Ta -1.67 -1.64 -1.83", "Ta 1.83 1.83 -1.84", "N -3.10 0.06 -1.57", "Ta 3.06 -3.03 -3.88", "Ta 4.63 -1.48 -1.89", "Ta 1.73 -4.49 -1.86", "N 0.10 3.21 -1.69", "Ta 0.26 -3.00 -3.94", "N 1.63 1.46 -3.95", "N -3.03 3.21 -1.30", "Ta 3.31 0.07 -3.87", "N -3.07 -3.07 -1.09", "N -1.43 -1.62 -3.99", "N -1.51 1.82 -4.02"]}, "run_times": ["the ground state of a slab in VASP, in PBEsol and then RPBE and then r²SCAN (101 atoms): 2,050 s on 16 vCPUs (Intel Xeon).", "a core hole of a slab in VASP, in PBEsol and then RPBE and then r²SCAN, 3 runs (101 atoms): 1,362 to 2,960 s each on 16 vCPUs (AMD EPYC)."]}